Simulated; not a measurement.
{"formula": "Gd5Sn4", "space_group": "Pnma", "property": "relaxed structure and formation energy", "method": {"name": "r²SCAN", "program": "dft", "known_error": "On alloys and other crystals with few anions or none in our tests, it missed measured formation enthalpies by 0.05 eV per atom and volumes by 1.5% on average. Its competing phases and elements may have used any of our builds. Put on one zero, their energies agreed within 0.13 meV per atom in nine of ten, but about one magnetic run in fifty ended in another state."}, "notes": ["A learned potential took the relaxation's first steps, and DFT finished it. No distortion of lower symmetry was looked for, except any that an order of spins or orbitals brings, so the crystal may be unstable against one.", "The values with spin–orbit coupling rest on a further run, with no atom moved and the spins started along c. All the others leave it out.", "The hull is built from a list of measured and predicted phases of these elements, in the same method. Most of those were relaxed by a learned potential and then loosely by DFT, which in a few left the potential's cell as it was.", "The states at the Fermi level are averaged over about 0.1 eV.", "A label such as Gd1 counts that element's sites, in the structure's order.", "The formation energy is relative to ferromagnetic hcp Gd and grey Sn.", "Our list of phases has no other structure of this formula, so none was compared.", "r²SCAN puts grey tin, the reference for Sn, about 0.1 eV per atom too far below white tin, the metal (against the real difference in Mehl et al., arXiv:2010.07168). So a metal's formation energy can be about 0.1 eV too high for each Sn atom, as our fit to measured intermetallics also finds, with a wide scatter. That changes its energy above the hull only where elemental Sn is a competing phase.", "r²SCAN can choose the wrong magnetic order in a metal."], "structure": {"cell": {"a": 7.99, "b": 15.623, "c": 8.304}, "sites": [["Gd", "4c", 0.1585, 0.25, -0.001], ["Gd", "8d", -0.0035, 0.0935, 0.6818], ["Gd", "8d", 0.1656, 0.6251, 0.83], ["Sn", "4c", 0.0321, 0.25, 0.3968], ["Sn", "4c", 0.2914, 0.25, 0.6452], ["Sn", "8d", 0.1723, 0.0402, 0.0341]], "relaxed_in": "r²SCAN", "before_relaxation": {"source": "a calculated one from the Open Quantum Materials Database", "space_group": "Pnma", "cell": {"a": 8.089, "b": 15.582, "c": 8.243}, "sites": [["Gd", "4c", 0.1942, 0.25, 0.0023], ["Gd", "8d", 0.016, 0.0972, 0.6795], ["Gd", "8d", 0.1378, 0.6223, 0.8371], ["Sn", "4c", 0.0601, 0.25, 0.3837], ["Sn", "4c", 0.3237, 0.25, 0.6465], ["Sn", "8d", 0.2036, 0.0414, 0.0374]]}}, "values": {"formation_energy_eV_per_atom": -0.851, "energy_above_hull_meV_per_atom": 0, "cohesive_energy_eV_per_atom": 4.53, "band_gap_eV": 0.0, "states_at_fermi_level_per_eV_per_atom": 0.35, "unenhanced_sommerfeld_coefficient_mJ_per_K2_per_mol_of_atoms": 0.83, "density_g_per_cm3": 8.08, "volume_Å3_per_atom": 28.8, "magnetic_order": "ferromagnetic", "kind_of_order_is_decided_in_this_method": true, "net_moment_μB_per_formula_unit": 38.0, "formation_energy_with_spin_orbit_eV_per_atom": -0.855, "band_gap_with_spin_orbit_eV": 0.0, "states_at_fermi_level_with_spin_orbit_per_eV_per_atom": 0.36, "dimensions_of_bonding": 3, "is_polar": false, "nearest_neighbours_Å": {"Sn–Sn": 2.92, "Gd–Sn": 3.08}, "neighbours": {"Gd1": "6 Sn at 3.11 to 3.45 Å and 6 Gd (2 at 3.54, 2 at 3.65 and 2 at 3.82 Å)", "Gd2": "7 Sn at 3.26 to 3.59 Å and 9 Gd at 3.82 to 4.32 Å", "Gd3": "6 Sn at 3.08 to 3.28 Å and 5 Gd at 3.54 to 4.01 Å", "Sn1": "1 Sn at 2.92 Å and 8 Gd at 3.11 to 3.45 Å", "Sn2": "1 Sn at 2.92 Å and 8 Gd at 3.12 to 3.41 Å", "Sn3": "8 Gd at 3.08 to 3.59 Å and 1 Sn at 3.08 Å"}, "lowest_mixture_of_other_formulas": [{"formula": "GdSn", "space_group": "Cmcm", "share_of_atoms": 0.556, "formation_energy_eV_per_atom": -0.815, "structure_is_by_analogy": true}, {"formula": "Gd5Sn3", "space_group": "I4/mcm", "share_of_atoms": 0.444, "formation_energy_eV_per_atom": -0.842, "structure_is_by_analogy": true}], "energy_above_that_mixture_meV_per_atom": -24}, "notes_on_the_results": {"notes": ["The relaxed crystal is itself among the listed phases, one built by analogy with a form of Sm₅Sn₄."]}, "run_times": {"relaxation_and_ground_state": ["The learned potential PET-OMat, first guess at the structure, which DFT may not use (36 atoms): 9 s on 4 vCPUs (AMD EPYC).", "r²SCAN single point, 2 runs (36 atoms, 8 k-points, spin-polarised): 74 s to 1.8 min each on 4 vCPUs (Intel Xeon).", "r²SCAN single point, 21 runs (spin-polarised): from 32 s (36 atoms, 48 k-points, light settings) to 9.1 min (36 atoms, 100 k-points) on 16 vCPUs, summing to 50 min.", "r²SCAN relaxation, 3 runs (36 atoms, 48 k-points, spin-polarised): from 87 s (6 steps) to 6.5 min (10 steps) on 16 vCPUs, summing to 13 min.", "r²SCAN single point with band energies, 2 runs (36 atoms, 100 k-points, spin-polarised): 3.0 min (bands at 25 k-points) and 3.7 min (bands at 70 k-points) on 16 vCPUs (Intel Xeon).", "r²SCAN single point with density of states (36 atoms, 18 k-points, 144-point k-mesh for the density of states, spin-polarised): 55 s on 16 vCPUs (AMD EPYC).", "r²SCAN+SOC single point with density of states (36 atoms, 18 k-points, 144-point k-mesh for the density of states): 9.1 min on 16 vCPUs (Intel Xeon).", "Together these used 21 vCPU-hours."]}}